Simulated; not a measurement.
{"formula": "PtN2S2", "space_group": "C2/m", "property": "point defect", "of": {"defect": "Si on N's site"}, "method": {"name": "DD-RSH-CAM supercell at one k-point, with the atoms held where r²SCAN+rVV10 left them after a search in PBEsol, and corrected for its size", "program": "VASP 6.6.1, with our DFT code for the band gap and the permittivities, our DFT code for the search for higher spins, and pydefect 0.10.1 for the correction", "known_error": "Four deep acceptors' levels were 0.4 to 1.2 eV deeper than measured."}, "notes": ["Charges from +3 to −1 were calculated, in a supercell of 60 atoms whose images lie 10.6 Å apart. There, at one mean-value k-point, away from Γ, VASP relaxed 19 defect structures with PBEsol, and then, with r²SCAN+rVV10, the best at each charge that the defect held. A relaxation stops, often at its first step in the second functional, once it is predicted to gain under 4 meV more in the first or 8 meV in the second, and that gain is counted. One that runs out of steps may have up to 50 meV left. The size correction (after Kumagai and Oba) uses a static permittivity of 2.9 to 9.4 by axis.", "Only the nearest neighbours are listed, so longer bonds may be left out.", "The remaining notes are on the crystal's structure and ground state.", "The gap in r²SCAN+rVV10 is typically 20 to 30% too narrow, by our tests."], "caution": "Some of these results are doubtful; see the notes after them.", "values": {"host_band_gap_eV": 3.09, "stable_charges": [3, 1, 0, -1], "transition_levels": [{"charges": "+3/+1", "above_valence_band_eV": null, "below_conduction_band_eV": null}, {"charges": "+1/0", "above_valence_band_eV": 2.07, "below_conduction_band_eV": 1.01}, {"charges": "0/-1", "above_valence_band_eV": null, "below_conduction_band_eV": null}]}, "structure": {"cell": {"a": 6.117, "b": 3.528, "c": 9.237, "beta": 95.18}, "sites": [["Pt", "2a", 0, 0, 0], ["N", "4i", 0.0416, 0, 0.45], ["S", "4i", 0.3149, 0, 0.8651]], "relaxed_in": "r²SCAN+rVV10", "starting_structure": "a calculated one from the Alexandria database"}, "ground_state": {"method": "r²SCAN+rVV10", "program": "our DFT code", "energy_above_hull_meV_per_atom": 20, "magnetic_order": "none"}, "notes_on_the_results": {"notes": ["VASP then ran DD-RSH-CAM on five of the defect's structures and on the perfect cell, with the atoms held. Those are the states that were stable in r²SCAN or might become so, and the hybrid hasn't tested any other charge. The valence-band top is the perfect cell's highest level, moved by r²SCAN's step from its k-point to the true top, and the gap of 3.1 eV is DD-RSH-CAM's by our DFT code. These values leave out spin–orbit coupling, which narrows the ground state's gap by 0.05 eV. DD-RSH-CAM's share of exact exchange falls from 100% at short range to 15% at long range, which is the inverse of the crystal's electronic permittivity, and is half way between at 0.4 Å. Where a band edge is made of d levels whose shell isn't full, DD-RSH-CAM's gap can be far too wide: by 1 to 3 eV in the monoxides from MnO to NiO (Liu et al., 2020, J. Phys.: Condens. Matter 32, 015502). In our tests it is 0.7 eV too wide in TiO₂, whose shell is empty, and in LiCoO₂, whose cobalt has no moment, it is 6.5 eV where HSE06 gives 4.2.", "As the Fermi level rises through the gap, the defect's charge goes from +3 to +1, then 0, then −1. (+1/0) lies 2.07 eV above the valence-band top and 1.01 eV below the conduction-band bottom.", "At a charge of −1, it has 1 N at 1.61 Å, where N had 1 N at 1.09 Å, and lies 1.3 Å off the site, and one N atom has moved 2.5 Å off its site. At a charge of 0, with one unpaired electron and 75% of the atoms' spin on one Pt and one S, it has 1 N at 1.62 Å, where N had 1 N at 1.09 Å, and lies 1.1 Å off the site, and one N atom has moved 2.5 Å off its site. At a charge of +1, it has 1 N at 1.62 Å, where N had 1 N at 1.09 Å, and lies 0.8 Å off the site, and one N atom has moved 2.6 Å off its site. At a charge of +3, it has 2 N at 1.67 to 1.93 Å, where N had 1 N at 1.09 Å, and lies 1.8 Å off the site, and 3 N atoms have moved 1.9 to 2.5 Å off their sites.", "Where a closed shell's last filled and first empty orbitals lay close in energy and were at least partly localised, our DFT code relaxed it in r²SCAN+rVV10 both without spin and as a triplet. For the charge of −1, where they lay 0.58 eV apart, the triplet lies 0.52 eV higher than the closed shell once the spread carriers have moved with the band edges (0.20 eV higher before). Our DFT code then ran DD-RSH-CAM on both spins, each held at its own structure in r²SCAN+rVV10. In DD-RSH-CAM the triplet at −1 is 0.12 eV higher than the closed shell. That is too near for DD-RSH-CAM to settle the spin. At the closed shell's structure instead, the triplet lies 0.80 eV higher than the closed shell. No state with opposed spins and no net moment was sought.", "At a charge of +3, DD-RSH-CAM leaves a force of 3.7 eV/Å, net of any in the perfect cell, on an atom, so that state might gain up to some tenths of an eV by relaxing.", "At a charge of −1 at least one starting structure didn't settle, or rearranged the whole cell, and is left out. That near the valence-band top, and at so high a charge, (+3/+1) may not lie in the gap at all, given the error of the correction for the cell's size.", "At one or more charges, the potentials at the distant atoms, on which the correction for the supercell's size is aligned, disagree among themselves. So that correction is unusually uncertain there, and the values that it's likeliest to spoil aren't given."]}, "run_times": {"this_property": ["Our DFT code, r²SCAN DFPT permittivity and Born charges with their ground state (5 atoms, 192 k-points, further k-points of its own for the field's response): 14 s on 16 vCPUs (AMD EPYC).", "Our DFT code, RPA@r²SCAN dielectric matrix at one q-point with its ground state (5 atoms, 9 k-points, 891 empty bands, 150 eV screening cutoff): 20 s on 4 vCPUs (Intel Xeon).", "Our DFT code, DD-RSH-CAM single point (5 atoms, 98 k-points): 21 s on 16 vCPUs (AMD EPYC).", "Our DFT code, DD-RSH-CAM's screened stand-in single point with band energies (5 atoms, 98 k-points, bands at 10 k-points): 50 s on 16 vCPUs (Intel Xeon).", "Our DFT code, r²SCAN single point, 2 runs (5 atoms): 5 s (98 k-points) and 11 s (384 k-points) on 4 vCPUs (AMD EPYC).", "Our DFT code, r²SCAN single point with band energies, 3 runs (5 atoms, 98 k-points): from 5 s (bands at 15 k-points) to 8 s (bands at 165 k-points) on 4 vCPUs (AMD EPYC), summing to 19 s.", "Our DFT code, HSE06 single point with band energies (5 atoms, 98 k-points, bands at 10 k-points): 47 s on 16 vCPUs (AMD EPYC).", "Our DFT code, r²SCAN single point with band energies (5 atoms, 192 k-points, bands at 4 k-points): 6 s on 4 vCPUs (AMD EPYC).", "Our DFT code, r²SCAN DFPT Γ-point phonons, permittivity and Born charges with their ground state (5 atoms, 192 k-points, further k-points of its own for the field's response): 28 s on 16 vCPUs (AMD EPYC).", "pydefect, finite-size charge corrections, 37 runs: 2 to 4 s each on 4 vCPUs, summing to 89 s.", "Our DFT code, r²SCAN+rVV10 relaxation of a supercell's atoms, to compare its spins, 2 runs (60 atoms, 1 k-point): 5.7 min (6 steps) and 30 min (spin-polarised, 13 steps) on 4 vCPUs (Intel Xeon).", "Our DFT code, DD-RSH-CAM single point of a supercell, to compare its spins, 3 runs (60 atoms, 1 k-point): from 2.5 min to 17 min (spin-polarised) on 4 vCPUs (Intel Xeon), summing to 36 min.", "Its runs, timed or not, include those on the perfect crystal, and the semilocal search for the defect's structures."]}}